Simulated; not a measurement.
{"formula": "Li5CoF8", "space_group": "Cmmm", "property": "relaxed structure and formation energy", "method": {"name": "r²SCAN+U (U = 2.3 eV on Co)", "program": "dft", "known_error": "On oxides and halides with a U in our tests, it missed measured formation enthalpies by 0.03 eV per atom and volumes by 1% on average. Its competing phases and elements may have used any of our builds. Put on one zero, their energies agreed within 0.13 meV per atom in nine of ten, but about one magnetic run in fifty ended in another state."}, "notes": ["A learned potential took the relaxation's first steps, and DFT finished it. No distortion of lower symmetry was looked for, except any that an order of spins or orbitals brings, so the crystal may be unstable against one.", "The hull is built from a list of measured and predicted phases of these elements, in the same method. Most of those were relaxed by a learned potential and then loosely by DFT, which in a few left the potential's cell as it was.", "The energies of the metals with a U, and of O₂, F₂ and Cl₂, each have a shift that is fitted to measured formation enthalpies.", "In our tests on fluorides of Cr and Co, the method favoured the metal's higher valence by about 0.2 eV per metal atom, which bears on the energy above the hull.", "A label such as Li1 counts that element's sites, in the structure's order.", "The formation energy is relative to bcc Li, Co's fitted energy and F₂'s fitted energy.", "Our list of phases has no other structure of this formula, so none was compared.", "In a compound of low-spin Fe, Co or Ni without moments, the gap in r²SCAN+U can be too wide as well as too narrow."], "values": {"formation_energy_eV_per_atom": -2.867, "energy_above_hull_meV_per_atom": 30, "band_gap_eV": 3.86, "gap_is_direct": false, "least_direct_gap_eV": 3.91, "density_g_per_cm3": 3.08, "volume_Å3_per_atom": 9.45, "magnetic_order": "none", "dimensions_of_bonding": 3, "is_polar": false, "nearest_neighbours_Å": {"Co–F": 1.84, "Li–F": 1.91}, "neighbours": {"Li1": "6 F (2 at 1.91 and 4 at 2.00 Å) [LiF₆ octahedron, angles 79 to 101°]", "Li2": "6 F (2 at 1.95, 2 at 2.04 and 2 at 2.11 Å) [LiF₆ octahedron, angles 78 to 101°]", "Co": "6 F at 1.84 Å [CoF₆ octahedron]", "F1": "5 Li (1 at 1.91 and 4 at 1.95 Å)", "F2": "1 Co at 1.84 Å and 4 Li at 2.11 Å", "F3": "1 Co at 1.84 Å and 3 Li (1 at 2.00 and 2 at 2.04 Å)"}, "shortest_distances_of_other_pairs_Å": {"Li–Li": 2.65, "Li–Co": 2.88}, "lowest_mixture_of_other_formulas": [{"formula": "LiF", "space_group": "Fm-3m", "share_of_atoms": 0.571, "formation_energy_eV_per_atom": -3.182, "structure_is_from": "the Materials Project"}, {"formula": "LiCoF4", "space_group": "P2_1/c", "share_of_atoms": 0.429, "formation_energy_eV_per_atom": -2.517, "structure_is_from": "OQMD"}], "energy_above_that_mixture_meV_per_atom": 30}, "structure": {"cell": {"a": 5.677, "b": 8.097, "c": 5.759}, "sites": [["Li", "2a", 0, 0, 0], ["Li", "8m", 0.25, 0.25, 0.2304], ["Co", "2d", 0, 0, 0.5], ["F", "4i", 0, 0.2364, 0], ["F", "4j", 0, 0.2274, 0.5], ["F", "8o", 0.2229, 0, 0.2688]], "relaxed_in": "r²SCAN+U (U = 2.3 eV on Co)", "before_relaxation": {"source": "a calculated one, made by putting other elements into a structure from the Materials Project or the Crystallography Open Database and relaxing it with the learned potential PET-OMat", "space_group": "Cmmm", "cell": {"a": 5.802, "b": 8.222, "c": 5.872}, "sites": [["Li", "2a", 0, 0, 0], ["Li", "8m", 0.25, 0.25, 0.2294], ["Co", "2d", 0, 0, 0.5], ["F", "4i", 0, 0.2366, 0], ["F", "4j", 0, 0.2278, 0.5], ["F", "8o", 0.2206, 0, 0.2685]]}}, "notes_on_the_results": {"notes": ["Through its 6 F, Li1 shares edges with 8 Li and 2 Co. Through its 6 F, Li2 shares edges with 6 Li and 2 Co, and corners with 6 Li (Li–F–Li 165 to 174°). Through its 6 F, Co shares edges with 10 Li.", "This is the lowest state found from five collinear starts. With the two compared states relaxed and with the full k-points, this state lies 135 meV per Co below parallel spins.", "Occupations of the d shells' natural orbitals, out of 1 for each spin, with U = 2.3 eV on Co: Co, 1.00 × 3, 0.28, 0.27 in both spins.", "A run that starts from free atoms' orbitals, with high parallel spins, ends instead in another insulating state with moments of 3.1 μB. That lies 27 meV per atom above the lowest state that a search of the orbitals finds, with both on a starting guess that a learned potential had relaxed and DFT hadn't.", "The band gap is indirect, from the zone-boundary point k = (0.5, 0.5, 0) to the zone-boundary point k = (0, 1, 0). The least direct gap lies at the zone-boundary point k = (0.5, 0.5, 0.5). Here k is in the reciprocal axes of the conventional cell."]}, "run_times": {"relaxation_and_ground_state": ["The learned potential PET-OMat, first guess at the structure, which DFT may not use (14 atoms): 9 s on 4 vCPUs (AMD EPYC).", "r²SCAN+U single point, 9 runs (14 atoms): from 6 s (48 k-points, light settings) to 22 s (180 k-points, spin-polarised, light settings) on 4 vCPUs (Intel Xeon), summing to 2.5 min.", "r²SCAN+U single point, 5 runs (spin-polarised): from 7 s (28 atoms, 160 k-points) to 15 s (28 atoms, 90 k-points, light settings) on 16 vCPUs, summing to 56 s.", "r²SCAN+U search for the lowest filling of the orbitals, 2 runs (14 atoms, 3×3×3 k-mesh, spin-polarised, light settings): 50 s to 2.9 min each on 4 vCPUs (Intel Xeon).", "r²SCAN+U relaxation (14 atoms, 60 k-points, 6 steps): 16 s on 4 vCPUs (Intel Xeon).", "r²SCAN+U relaxation, 2 runs (spin-polarised, 8 steps): 17 s (14 atoms, 60 k-points) and 19 s (28 atoms, 32 k-points) on 16 vCPUs (Intel Xeon).", "r²SCAN+U single point with band energies (14 atoms, 300 k-points, bands at 93 k-points): 9 s on 16 vCPUs (Intel Xeon).", "r²SCAN+U single point with band energies (14 atoms, 300 k-points, bands at 42 k-points): 15 s on 4 vCPUs (Intel Xeon).", "Together these used 55 vCPU-minutes."]}}